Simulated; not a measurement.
{"formula": "SrNiOsO6", "space_group": "P312", "property": "band gap", "method": {"name": "HSE06, without phonons or spin–orbit coupling", "program": "dft", "known_error": "In our tests on 44 magnetic insulators of 3d metals, HSE06 missed the measured gap, mostly an edge of absorption, by 0.7 eV on average, and was usually too wide."}, "notes": ["The least direct gap is taken within one spin.", "HSE06's band edges were sought on its k-mesh, at points where the ground state's bands lie at or near their edges, and where its own levels pointed to a narrower gap. So a place that symmetry doesn't fix is usually taken from those bands, and is only rough.", "HSE06 can hold up moments and open a false gap in a compound that is really a metal, as many with one d electron or a mixed valence are.", "HSE06 with spin–orbit coupling isn't set up here for magnets.", "Spin–orbit coupling, which is left out, may change this gap.", "Coordinates of k are in the reciprocal axes of the conventional cell.", "The remaining notes are on the crystal's structure and ground state.", "r²SCAN+U can choose the wrong magnetic order, or give one to a crystal that really has none."], "caution": "The crystal's structure or ground state is in some doubt; see the notes after the results.", "structure": {"cell": {"a": 5.195, "c": 5.232}, "sites": [["Sr", "1a", 0, 0, 0], ["Ni", "1d", "1/3", "2/3", 0.5], ["Os", "1f", "2/3", "1/3", 0.5], ["O", "6l", 0.3937, 0.024, 0.7016]], "relaxed_in": "r²SCAN+U (U = 2.4 eV on Ni)", "starting_structure": "a calculated one from the Alexandria database"}, "values": {"band_gap_eV": 1.2, "gap_type": "indirect, but nearly direct", "valence_top_at": "near k = (0, 0, 0.17)", "conduction_bottom_at": "Γ", "least_direct_gap_eV": 1.23, "least_direct_gap_at": "Γ", "band_gap_with_spin_orbit_eV": null, "sizes_of_the_largest_moments_within_atomic_spheres_μB": {"Ni": 1.67}}, "ground_state": {"method": "r²SCAN+U", "program": "dft", "energy_above_hull_meV_per_atom": 29, "band_gap_eV": 0.42, "band_gap_with_spin_orbit_eV": 0.36, "magnetic_order": "ferromagnetic", "kind_of_order_is_decided_in_this_method": false}, "notes_on_the_results": {"notes": ["At their nearest, the two edges' k-points lie 0.20 Å⁻¹ apart.", "Both edges belong to the majority spin.", "The remaining notes are on the crystal's structure and ground state.", "The magnetic order is undecided, since the lowest states are too close to rank with confidence.", "The gap depends on the order: in r²SCAN+U and on the same k-points, another state, with opposed spins and no net moment, has a gap that is 0.10 eV wider."]}, "run_times": {"this_property": ["HSE06 single point with band energies (9 atoms, 4×4×4 k-mesh, bands at 2 k-points, spin-polarised): 51 s on 16 vCPUs (Intel Xeon)."]}}